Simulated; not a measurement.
{"formula": "Nd(SO4)(OH)", "space_group": "P2_1/c", "property": "band gap", "method": {"name": "HSE06, without phonons or spin–orbit coupling", "program": "our DFT code"}, "notes": ["Real 4f levels can lie within the gap, and absorb light below it.", "Coordinates of k are in the reciprocal axes of the conventional cell.", "The remaining notes are on the crystal's structure and ground state.", "Nd is calculated as trivalent, with its 4f electrons held in the core, so their moment and levels are left out. Its PAW file is pslibrary's, regenerated with an added f projector that was set by agreement with VASP."], "structure": {"cell": {"a": 4.491, "b": 12.491, "c": 7.043, "beta": 111.34}, "sites": [["Nd", "4e", 0.1642, 0.0644, 0.3019], ["H", "4e", 0.2101, 0.6543, 0.9742], ["S", "4e", 0.4052, 0.1455, 0.8869], ["O", "4e", 0.198, 0.0687, 0.9488], ["O", "4e", 0.2278, 0.2455, 0.8185], ["O", "4e", 0.2363, 0.5852, 0.0413], ["O", "4e", 0.3014, 0.6654, 0.4386], ["O", "4e", 0.4717, 0.0963, 0.7157]], "relaxed_in": "r²SCAN", "starting_structure": "a measured one from the Crystallography Open Database"}, "values": {"band_gap_eV": 7.38, "gap_type": "indirect", "valence_top_at": "zone-boundary point k = (0.5, 0.5, −0.5)", "conduction_bottom_at": "Γ", "least_direct_gap_eV": 7.63, "least_direct_gap_at": "Γ"}, "ground_state": {"method": "r²SCAN", "program": "our DFT code", "energy_above_hull_meV_per_atom": 0, "band_gap_eV": 6.2, "magnetic_order_without_4f_moments": "none"}, "notes_on_the_results": {"on_the_method": {"known_error": "In our tests on 19 crystals other than halides to which it gave over 6 eV, HSE06 missed the measured gap, mostly an edge of absorption, by 0.65 eV on average, and was usually too narrow."}}, "run_times": {"this_property": ["Our DFT code, HSE06 single point with band energies (32 atoms, 12 k-points, bands at 6 k-points): 3.1 min on 16 vCPUs (AMD EPYC)."]}}